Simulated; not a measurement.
{"formula": "Fe6CN", "space_group": "R-3", "property": "magnetocrystalline anisotropy and orbital moments", "method": {"name": "r²SCAN with spin–orbit coupling, in the projected form, by second variation, summed by tetrahedra, without the spins' canting", "program": "dft", "known_error": "On 20 ferromagnetic metals in our tests, given their measured structures and orders, it had the measured easy direction for 16 and the anisotropy constant within a factor of two for 10, but another order can reverse its sign. r²SCAN has no unique form for spins that can tilt. On 60 random magnets with small cells, in the DFT code but with smearing, older PAW data and coarser k-meshes, the spin–orbit part in its multicollinear form, which we trust less, differed from the projected form's by a median of 21%, and had the other sign for 6."}, "notes": ["The anisotropy field is 2K/M, the magnetic hardness is √(K/μ₀M²), and the bound on the energy product is for a coercivity as large as that field.", "The anisotropy is for 0 K, and includes the dipolar energy. We haven't tested the orbital moments against measurements.", "The remaining notes are on the crystal's structure and ground state.", "r²SCAN can give a metal moments that are too large, or that the real one lacks, and can choose the wrong order."], "structure": {"cell": {"a": 4.645, "c": 13.112}, "sites": [["Fe", "18f", 0.0012, 0.3184, 0.7503], ["C", "3a", 0, 0, 0], ["N", "3b", 0, 0, 0.5]], "relaxed_in": "r²SCAN", "starting_structure": "a calculated one from the Alexandria database"}, "values": {"anisotropy_constant_MJ_per_m3": 1.2, "anisotropy_energy_meV_per_magnetic_atom": 0.1, "easy_axis": "c", "direction_is_clear_of_the_k_point_error": true, "anisotropy_field_T": 1.5, "magnetic_hardness_parameter": 0.6, "bound_on_the_energy_product_kJ_per_m3": 842, "spin_magnetisation_T": 2.06, "orbital_moments_μB": {"spins along c": {"Fe": 0.052, "C": -0.002, "N": -0.004}, "spins along a": {"Fe": 0.052, "C": -0.002, "N": -0.004}}}, "ground_state": {"method": "r²SCAN", "program": "dft", "energy_above_hull_meV_per_atom": 150, "magnetic_order": "ferromagnetic"}, "notes_on_the_results": {"notes": ["Spin–orbit coupling is added to the collinear state by second variation. In r²SCAN the spin moments within atomic spheres are Fe 2.37, C −0.19, N −0.03 μB.", "The easy axis is c. Spins at right angles to it, along a, cost 0.102 meV per magnetic atom more, so K = 1.20 MJ/m³, to within about 0.01 from the k-points and how they are summed.", "In meV per magnetic atom, the energy along a less that along c is made of +0.103 from spin–orbit coupling in second variation with smearing, +0.000 from removing the smearing and +0.000 from the dipolar fields between the atoms (without a sample's shape). Half the change in each element's spin–orbit energy is Fe +0.100, C +0.000, N +0.000. That splits what two elements cause together equally between them, and would add up to the first part if second order were exact.", "Orbital moments are means over a site's atoms, projected on orthogonalised (Löwdin) atomic orbitals, in second variation, and positive where parallel to the atom's spin.", "The dipolar part is summed over the spin density of the run without spin–orbit coupling. It leaves out each atom's field on itself, taking an atom to be all the points that lie nearest to it. With touching spheres as the atoms, it would be +0.001 meV per magnetic atom, in place of +0.000.", "In its projected form, r²SCAN sees the spin density only along the direction that is being tested, so a tilt of the spins away from that direction has no exchange field. Symmetry lets the spins cant when they lie along some of these directions. The projected form leaves out the energy of that canting, which can exceed the whole anisotropy, and reverse its sign.", "The finest k-mesh has 3,584 points. The directions' energies are summed on it by tetrahedra, which have no smearing but converge more slowly with the k-mesh. The density, the spin and orbital moments and the elements' shares have a Gaussian smearing of 0.1 eV. The PAW data and the cutoff, of 561 eV, are the defaults of the DFT code."]}, "run_times": {"this_property": ["r²SCAN single point (8 atoms, 448 k-points, spin-polarised): 10 s on 4 vCPUs (AMD EPYC).", "NumPy and SciPy, dipolar sum over the spin density: 2 s on 4 vCPUs (AMD EPYC).", "r²SCAN single point with force-theorem magnetic anisotropy, continued from the converged state (8 atoms, 448 k-points, 3,584-point k-mesh for the non-self-consistent bands, spin-polarised): 2.1 min on 4 vCPUs (AMD EPYC).", "Together these used 9.1 vCPU-minutes."]}}